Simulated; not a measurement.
{"formula": "CoTiF6", "space_group": "R-3", "property": "altermagnetism and spin splitting", "method": {"name": "r²SCAN+U (U = 2.3 eV on Co and 1.4 eV on Ti)", "program": "dft", "known_error": "Its classing of a given order agreed with a second analysis for all 137 antiferromagnets in our tests, so it is as sure as the calculated order and structure."}, "notes": ["The remaining notes are on the crystal's structure and ground state.", "In our tests on five chlorides and bromides, the gap in r²SCAN with a U was up to 1.5 eV too narrow. We have tested no fluoride, whose gap may be several eV too narrow.", "r²SCAN+U can choose the wrong magnetic order, or give one to a crystal that really has none."], "values": {"is_altermagnet": false, "largest_spin_moment_within_a_sphere_μB": 2.66}, "structure": {"cell": {"a": 5.193, "c": 13.442}, "sites": [["Co", "3a", 0, 0, 0], ["Ti", "3b", 0, 0, 0.5], ["F", "18f", 0.0161, 0.4011, 0.2472]], "relaxed_in": "r²SCAN+U (U = 2.3 eV on Co and 1.4 eV on Ti)", "starting_structure": "a calculated one, made by putting other elements into a structure from the Materials Project or the Crystallography Open Database and relaxing it with the learned potential PET-OMat"}, "ground_state": {"method": "r²SCAN+U", "program": "dft", "energy_above_hull_meV_per_atom": 0, "magnetic_order": "antiferromagnetic"}, "notes_on_the_results": {"notes": ["In the calculated order, spins are opposed in 2/3 of the Co–Co pairs at 5.19 Å and in 1/3 at 5.39 Å. The real crystal's pattern can be another.", "It isn't an altermagnet, since a translation takes one spin's atoms to the other's, which makes the two spins' bands the same at every k-point. None of the orders that were searched is one."]}}